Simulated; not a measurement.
{"formula": "Ti4Co2Zn5", "space_group": "P2/m", "property": "altermagnetism and spin splitting", "method": {"name": "r²SCAN", "program": "dft", "known_error": "Its classing of a given order agreed with a second analysis for all 137 antiferromagnets in our tests, so it is as sure as the calculated order and structure."}, "notes": ["In the calculated order, spins are opposed in all of the Co–Co pairs at 2.53 Å and in none at 2.88 Å. The real crystal's pattern can be another.", "The remaining notes are on the crystal's structure and ground state.", "r²SCAN puts the magnetic metals Cr, Fe and Co too low in energy beside many of their compounds, so one that has been made can seem unstable, most of all where that element is among its competing phases.", "r²SCAN can give a metal moments that are too large, or that the real one lacks, and can choose the wrong order."], "values": {"is_altermagnet": false, "largest_spin_moment_within_a_sphere_μB": 0.7}, "structure": {"cell": {"a": 6.669, "b": 2.881, "c": 8.394, "beta": 93}, "sites": [["Ti", "2m", 0.2725, 0, 0.5514], ["Ti", "2m", 0.3456, 0, 0.1364], ["Co", "2n", 0.4299, 0.5, 0.3573], ["Zn", "1b", 0, 0.5, 0], ["Zn", "2n", 0.0507, 0.5, 0.312], ["Zn", "2n", 0.303, 0.5, 0.8427]], "relaxed_in": "r²SCAN", "starting_structure": "a calculated one from the Alexandria database"}, "ground_state": {"method": "r²SCAN", "program": "dft", "energy_above_hull_meV_per_atom": 108, "magnetic_order": "antiferromagnetic"}, "notes_on_the_results": {"notes": ["It isn't an altermagnet, since a translation takes one spin's atoms to the other's, which makes the two spins' bands the same at every k-point. None of the orders that were searched is one."]}}